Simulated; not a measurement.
{"formula": "Ag7AlF12", "space_group": "P-1", "property": "altermagnetism and spin splitting", "method": {"name": "r²SCAN", "program": "dft", "known_error": "Its classing of a given order agreed with a second analysis for all 137 antiferromagnets in our tests, so it is as sure as the calculated order and structure."}, "notes": ["The remaining notes are on the crystal's structure and ground state.", "r²SCAN can choose the wrong magnetic order, or give one to a crystal that really has none."], "caution": "The crystal's structure or ground state is in some doubt; see the notes after the results.", "values": {"is_altermagnet": false, "largest_spin_moment_within_a_sphere_μB": 0.42}, "structure": {"cell": {"a": 5.931, "b": 6.914, "c": 8.075, "alpha": 105.81, "beta": 100.43, "gamma": 114.91}, "sites": [["Ag", "1a", 0, 0, 0], ["Ag", "2i", 0.2128, 0.4939, 0.8612], ["Ag", "2i", 0.2727, 0.4972, 0.3953], ["Ag", "2i", 0.4909, 0.9732, 0.7507], ["Al", "1b", 0, 0, 0.5], ["F", "2i", 0.028, 0.7476, 0.5017], ["F", "2i", 0.1639, 0.1422, 0.7472], ["F", "2i", 0.196, 0.6566, 0.1779], ["F", "2i", 0.1985, 0.8097, 0.8923], ["F", "2i", 0.3179, 0.1313, 0.4716], ["F", "2i", 0.4012, 0.3308, 0.1473]], "relaxed_in": "r²SCAN", "starting_structure": "a calculated one from the Alexandria database"}, "ground_state": {"method": "r²SCAN", "program": "dft", "energy_above_hull_meV_per_atom": 18, "magnetic_order": "antiferromagnetic"}, "notes_on_the_results": {"notes": ["In the calculated order, spins are opposed in half of the Ag2–Ag2 pairs at 3.68 Å. An element's sites are numbered as they come in the structure. The real crystal's pattern can be another.", "It isn't an altermagnet, since a translation takes one spin's atoms to the other's, which makes the two spins' bands the same at every k-point. None of the orders that were searched is one.", "The remaining notes are on the crystal's structure and ground state.", "The crystal's relaxation began in space group R-3 with 20 atoms in the primitive cell, and didn't keep that symmetry.", "Without a U, the gap in r²SCAN of a compound with moments on an open d shell can be several times too narrow."]}}